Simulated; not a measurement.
{"formula": "Y3Mg11", "space_group": "Immm", "property": "electric field gradients and quadrupole couplings", "method": {"name": "r²SCAN", "program": "dft", "known_error": "In our tests on 74 crystals, 83 quadrupole couplings of various elements lay typically 10% from the measured ones, and within 25% four times in five, though small ones can be far off."}, "notes": ["The gradients are for atoms at rest. Vzz is the tensor's principal value of largest size. A coupling is the size of eQVzz/h, for the isotope's tabulated quadrupole moment Q (Stone, IAEA, INDC(NDS)-0833, 2021). A site's number counts its element's sites in the structure's order."], "caution": "Some of these results are doubtful; see the notes after them.", "values": {"sites": {"Y1": {"Vzz_1e21_V_per_m2": -5.85, "asymmetry": 0.17}, "Y2": {"Vzz_1e21_V_per_m2": -2.87, "asymmetry": 0.41}, "Mg1": {"Vzz_1e21_V_per_m2": -0.35, "asymmetry": 0.5, "Vzz_axis": "along a", "isotope": "25Mg", "quadrupole_coupling_size_MHz": 1.7, "highest_NQR_line_MHz": 0.488}, "Mg2": {"Vzz_1e21_V_per_m2": -0.19, "asymmetry": 0.06, "Vzz_axis": "along c", "isotope": "25Mg", "quadrupole_coupling_size_MHz": 0.904, "highest_NQR_line_MHz": 0.271}, "Mg3": {"Vzz_1e21_V_per_m2": 1.17, "asymmetry": 0.77, "Vzz_axis": "along c", "isotope": "25Mg", "quadrupole_coupling_size_MHz": 5.63, "highest_NQR_line_MHz": 1.55}, "Mg4": {"Vzz_1e21_V_per_m2": -0.8, "asymmetry": 0.62, "Vzz_axis": "along a", "isotope": "25Mg", "quadrupole_coupling_size_MHz": 3.83, "highest_NQR_line_MHz": 1.08}}}, "structure": {"cell": {"a": 4.942, "b": 11.266, "c": 12.748}, "sites": [["Y", "2a", 0, 0, 0], ["Y", "4i", 0, 0, 0.2839], ["Mg", "2d", 0.5, 0, 0.5], ["Mg", "4h", 0, 0.1575, 0.5], ["Mg", "8l", 0, 0.2727, 0.1461], ["Mg", "8l", 0, 0.3728, 0.3667]], "relaxed_in": "r²SCAN", "starting_structure": "a calculated one from the Alexandria database"}, "ground_state": {"method": "r²SCAN", "program": "dft", "energy_above_hull_meV_per_atom": 60, "magnetic_order": "none"}, "notes_on_the_results": {"notes": ["At Mg1, a coarser mesh of k-points changes the gradient by 6%.", "At Y1 and Y2, a coarser mesh of k-points may change the gradient by up to a quarter, or by 0.04 × 10²¹ V/m² where it is small."]}, "run_times": {"this_property": ["r²SCAN single point with electric field gradients, 2 runs (14 atoms): 8 s (288 k-points) and 18 s (640 k-points) on 16 vCPUs (AMD EPYC)."]}}